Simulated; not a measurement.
{"formula": "C4H14Na2O9S4", "space_group": "Pc", "property": "orbital make-up of the electronic states", "method": {"name": "r²SCAN+rVV10, with Löwdin's projections of the states", "program": "our DFT code", "known_error": "In our tests on 61 crystals, our DFT code and VASP agreed within 0.05 eV on a centre and 1 point on a share nine times in ten, but another choice of orbitals often changes a share by 10 to 60% of itself, and typically moves a centre by 0.1 eV, or by 0.3 for an early metal's d and 0.7 for a metal's p."}, "notes": ["Our DFT code projects the states on free atoms' orbitals, made orthogonal by Löwdin's method, and our own script averages over energy, so counts and shares are approximate.", "A shell's centre is the mean energy of the middle 80% of its filled states, over all its element's atoms, and its marks are the means around their 10% and 90% points. Its count includes its share of the bonds, so a formally empty shell has one too.", "What a shell has below the lowest energy that is counted, as in the 2s bands of N, O and F, is left out, so its count can be short.", "Energies are from the valence-band top, and states are counted down to −12 eV. A shell may have gaps between its marks, so its centre is a mean and needn't be a level. Weight in a distant band can pull a mark far out, and the centre too.", "The shares of the highest filled and the lowest empty state are means over any states that are degenerate with them. Those within 0.3 eV can differ, since a flatter band nearby can outweigh that state.", "The rest of the states lies in shells that aren't named, such as most elements' outer s, or in no orbital, as between the atoms. Most metals' empty p shells aren't projected on, so their neighbours' counts and shares take in part of that weight.", "The remaining notes are on the crystal's structure and ground state.", "The gap in r²SCAN+rVV10 is typically 20 to 30% too narrow, by our tests."], "values": {"filled_shells": {"H 1s": {"electrons_per_atom": 0.5, "centre_eV": -6.27, "lower_mark_eV": -9.5, "upper_mark_eV": -3.1}, "C 2p": {"electrons_per_atom": 3.1, "centre_eV": -5.35, "lower_mark_eV": -8.6, "upper_mark_eV": -2.4}, "O 2p": {"electrons_per_atom": 4.9, "centre_eV": -3.92, "lower_mark_eV": -7.8, "upper_mark_eV": -1.8}, "S 3p": {"electrons_per_atom": 2.7, "centre_eV": -3.6, "lower_mark_eV": -7.9, "upper_mark_eV": -0.2}}, "shares_within_0.3_eV_of_the_valence_band_top_percent": {"S 3p": 82, "C 2p": 8, "O 2p": 3, "H 1s": 2, "the rest": 5}, "shares_within_0.3_eV_of_the_conduction_band_bottom_percent": {"S 3p": 69, "H 1s": 6, "C 2p": 3, "O 2p": 1, "the rest": 21}, "shares_of_the_highest_filled_state_percent": {"S 3p": 82, "C 2p": 7, "O 2p": 3, "H 1s": 2, "the rest": 5}, "shares_of_the_lowest_empty_state_percent": {"S 3p": 69, "H 1s": 5, "C 2p": 4, "O 2p": 1, "the rest": 22}}, "structure": {"cell": {"a": 11.183, "b": 10.583, "c": 5.689, "beta": 95.68}, "sites": [["Na", "2a", 0, 0.0927, 0], ["Na", "2a", 0.0301, 0.4079, 0.2372], ["H", "2a", 0.1666, 0.0958, 0.423], ["H", "2a", 0.1986, 0.0288, 0.7977], ["H", "2a", 0.2842, 0.2978, 0.2698], ["H", "2a", 0.2988, 0.4725, 0.9675], ["H", "2a", 0.3899, 0.3715, 0.8086], ["H", "2a", 0.4302, 0.3583, 0.2588], ["H", "2a", 0.5759, 0.4779, 0.7419], ["H", "2a", 0.644, 0.3924, 0.5825], ["H", "2a", 0.6354, 0.1191, 0.4075], ["H", "2a", 0.6497, 0.3116, 0.1391], ["H", "2a", 0.7312, 0.0359, 0.2295], ["H", "2a", 0.7359, 0.2204, 0.959], ["H", "2a", 0.8304, 0.5265, 0.9382], ["H", "2a", 0.8595, 0.4015, 0.8101], ["C", "2a", 0.3199, 0.3743, 0.9297], ["C", "2a", 0.3581, 0.3058, 0.1586], ["C", "2a", 0.667, 0.2153, 0.0823], ["C", "2a", 0.7058, 0.1292, 0.2885], ["O", "2a", 0.104, 0.2812, 0.9448], ["O", "2a", 0.1416, 0.4136, 0.6092], ["O", "2a", 0.135, 0.0323, 0.3095], ["O", "2a", 0.2246, 0.2009, 0.6423], ["O", "2a", 0.5863, 0.4612, 0.5771], ["O", "2a", 0.7923, 0.3056, 0.5726], ["O", "2a", 0.8766, 0.0937, 0.6319], ["O", "2a", 0.8917, 0.463, 0.9264], ["O", "2a", 0.9231, 0.2195, 0.2937], ["S", "2a", 0.1875, 0.3119, 0.77], ["S", "2a", 0.4076, 0.1425, 0.1304], ["S", "2a", 0.5351, 0.1565, 0.901], ["S", "2a", 0.8346, 0.1906, 0.4586]], "relaxed_in": "r²SCAN+rVV10", "starting_structure": "a measured one from the Crystallography Open Database"}, "ground_state": {"method": "r²SCAN+rVV10", "program": "our DFT code", "energy_above_hull_meV_per_atom": 80, "magnetic_order": "none"}, "run_times": {"this_property": ["Our DFT code, r²SCAN+rVV10 single point with density of states (66 atoms, 45 k-points, 300-point k-mesh for the density of states): 3.9 min on 16 vCPUs (AMD EPYC)."]}}